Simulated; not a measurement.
{"formula": "LaTa3O9", "space_group": "Pnma", "property": "point defect", "of": {"defect": "interstitial O"}, "method": {"name": "r²SCAN supercell at one k-point, searched from several starting structures in PBEsol, relaxed in VASP, given its energies by single points in our DFT code, corrected for its size, and set against HSE06's band edges", "program": "VASP 6.6.1 for the supercells' structures, with our DFT code for their energies, our DFT code for the band edges and the permittivity, and pydefect 0.10.1 for the correction", "known_error": "This sort of defect wasn't checked systematically, but donors' levels deeper than 0.1 eV were 0.4 eV from measured ones on average, and anion vacancies' 0.6 eV; formation energies were 0.5 eV off for Schottky and Frenkel pairs, nearly all in halides, and a like calculation of neutral oxygen vacancies was 0.8 eV off. All those tests but the oxygen vacancies' had VASP's energies for the supercells, and not our DFT code's. The cells weren't relaxed again in our DFT code, which would usually change the energies only slightly. A capture's relaxation and emission peak are more sensitive to that."}, "notes": ["Charges from +2 to −2 were calculated, in a supercell of 104 atoms whose images lie 10.1 Å apart. There, at one mean-value k-point, away from Γ, VASP relaxed 16 defect structures with PBEsol, and then, with r²SCAN, the best at each charge that the defect held. A relaxation stops, often at its first step in the second functional, once it is predicted to gain under 4 meV more in the first or 8 meV in the second, and that gain is counted. One that runs out of steps may have up to 50 meV left. The size correction (after Kumagai and Oba) uses a static permittivity taken as 30 to over 200 by axis. In our DFT code's perturbation theory with r²SCAN a polar vibration is too near zero in frequency to fix the permittivity, and that vibration is taken as real and very soft.", "The remaining notes are on the crystal's structure and ground state.", "In a wide-gap oxide of Ti, V, Nb, Ta, Mo or W, the gap in r²SCAN is typically 0 to 15% below the measured edge of absorption, by our tests."], "caution": "Some of these results are doubtful; see the notes after them.", "structure": {"cell": {"a": 6.589, "b": 7.685, "c": 12.528}, "sites": [["La", "4c", 0.0486, 0.25, 0.5231], ["Ta", "4a", 0, 0, 0], ["Ta", "8d", 0.2188, 0.0022, 0.2836], ["O", "4c", 0.1918, 0.25, 0.3186], ["O", "4c", 0.2938, 0.25, 0.7959], ["O", "4c", 0.4364, 0.25, 0.5204], ["O", "8d", 0.0271, 0.0327, 0.1565], ["O", "8d", 0.0899, 0.017, 0.6657], ["O", "8d", 0.2165, 0.5278, 0.4568]], "relaxed_in": "r²SCAN", "starting_structure": "a measured one from the Crystallography Open Database"}, "values": {"host_band_gap_eV": 4.29, "stable_charges": [2, 1, 0, -2], "transition_levels": [{"charges": "+2/+1", "above_valence_band_eV": 0.04, "below_conduction_band_eV": 4.25}, {"charges": "+1/0", "above_valence_band_eV": 1.13, "below_conduction_band_eV": 3.16}, {"charges": "0/-2", "above_valence_band_eV": 1.58, "below_conduction_band_eV": 2.71}], "formation_energy_with_fermi_level_at_valence_band_top_eV": {"+2": 1.03, "+1": 1.07, "0": 2.2, "-1": 4.44, "-2": 5.36}, "formation_energy_with_fermi_level_in_mid_gap_eV": 1.07, "growth_for_these_energies": {"favours_the_defect": "most", "chemical_potentials_from_elements_at_0_K_eV": {"O": -1.1}, "in_equilibrium_with": ["O₂ gas at 1000 K and 1 bar"]}, "opposite_growth": {"chemical_potentials_from_elements_at_0_K_eV": {"O": -4.38}, "in_equilibrium_with": ["elemental Ta", "solid LaTaO₄ from the Materials Project"], "adds_to_formation_energy_eV": 3.28}, "unpaired_electrons": {"+2": 0, "+1": 1, "0": 0, "-2": 0}, "capture_of_a_carrier": {"charge_before": 1, "captures": "electron", "zero_phonon_line_eV": 3.16, "relaxation_energy_eV": 1.12, "mean_phonon_energy_meV": 64, "huang_rhys_factor": 17.6, "classical_barrier_to_nonradiative_capture_eV": 0.92, "emission_peak_if_radiative_eV": 2.04, "emission_width_at_300_K_eV": 0.69}}, "ground_state": {"method": "r²SCAN", "program": "our DFT code", "energy_above_hull_meV_per_atom": 0, "magnetic_order": "none"}, "notes_on_the_results": {"notes": ["Aligned by the mean electrostatic potential, HSE06's valence-band top lies 0.69 eV below r²SCAN's, and its conduction-band bottom 0.33 eV above r²SCAN's, whose gap is 3.28 eV with the supercell's settings. These values leave out spin–orbit coupling, which narrows the ground state's gap by 0.03 eV. Unless it is said below, a deep level stays put while those edges move, so its depth changes by that edge's shift.", "The formation energies and levels are from single points in our DFT code with r²SCAN, at the same k-point, on the structures that VASP relaxed: the perfect cell's and the defect's at charges of +2, +1, 0, −1 and −2. The elements' energies are our DFT code's too, as the chemical potentials are. The structures, the spins, the orbitals that decide which states count and the relaxation that follows a capture are VASP's. So are r²SCAN's own gap and band edges above, and the energy by which the perfect crystal traps a carrier, which therefore compares only roughly with the energies here.", "The level (0/−2) takes more than one electron at once (negative U), and there the charge −1 lies 0.66 eV higher.", "At a charge of −2, it has 2 Ta at 2.01 Å, 1 O at 2.33 Å and 1 La at 2.49 Å. At a charge of 0, it has 1 O at 1.47 Å. At a charge of +1, with one unpaired electron and 55% of the atoms' spin on one O, it has 1 O at 1.40 Å. At a charge of +2, it has 2 O at 1.46 to 1.49 Å, and 2 O atoms have moved 0.8 Å off their sites.", "From its element at 0 K, whatever else that would form, it costs 1.10 eV less.", "At a charge of +1 the defect can capture an electron from the conduction-band bottom, which frees 3.16 eV. The atoms then move, by 3.1 amu^½ Å in mass-weighted distance, and give 1.12 eV to phonons, so the emission peaks at 2.04 eV. Of that relaxation, 0.32 eV is the correction for the cell's size, mostly for the ions' polarisation beyond it. The motion and its forces are only those within the cell. By the forces that set off that motion, the phonons' mean energy is 64 meV, and so the Huang–Rhys factor is 18. That makes the band 0.63 eV wide at half its height in the cold, and 0.69 eV at 300 K. The two states' parabolas cross 0.92 eV up, which is the classical barrier to capture without light. Any error in HSE06's gap passes into these energies. Stiff modes rule the phonons' mean energy, so the Huang–Rhys factor is a lower bound. In our tests in GaN, this method's emission peaks were 0.15 to 0.9 eV too low.", "That near the valence-band top, and at so high a charge, (+2/+1) may not lie in the gap at all, given the error of the correction for the cell's size.", "O₂ is taken as no richer than at 1000 K and 1 bar, and all else is at 0 K. With the Fermi level less than 1.61 eV below the conduction-band bottom its energy is below zero, so it would form until it had pushed the Fermi level back.", "The level (+2/+1) lies inside r²SCAN's own valence band, and would leave the gap if it moved with that edge to HSE06's. By this method, the last hole at a charge of +2 is bound hardly more deeply, if at all, than one that traps itself in the perfect crystal, which gains 0.54 eV with its self-interaction avoided. So it may belong or pass to the host, and that charge may not be stable. Each charge's spin was chosen at a k-point that splits degenerate levels, and in PBEsol unless another came close there, so a higher one may be the true one. Only its likeliest places were calculated, so a lower one may have been missed. Only the nearest neighbours are listed, so longer bonds may be left out. In such a compound of Ta, HSE06's gap may be too wide as well as too narrow, and the levels' depths err with it. The edges' error also passes into the formation energies of charged states, and of those with a shallow or localised carrier.", "Another form of this crystal is 4 meV per atom lower, so this one may be unstable to a distortion that this supercell can't hold."]}, "run_times": {"this_property": ["Our DFT code, r²SCAN single point (52 atoms, 18 k-points): 13 s on 16 vCPUs (AMD EPYC).", "Our DFT code, r²SCAN single point, 6 runs (1 k-point): from 39 s (105 atoms, charged cell) to 2.8 min (105 atoms, spin-polarised, charged cell) on 4 vCPUs (Intel Xeon), summing to 9.5 min.", "Our DFT code, HSE06 single point (52 atoms, 8 k-points): 3.9 min on 16 vCPUs (AMD EPYC).", "Our DFT code, r²SCAN single point with band energies (52 atoms, 32 k-points, bands at 4 k-points): 14 s on 16 vCPUs (AMD EPYC).", "Our DFT code, r²SCAN DFPT Γ-point phonons, permittivity and Born charges with their ground state (52 atoms, 18 k-points, further k-points of its own for the field's response): 5.3 min on 16 vCPUs (AMD EPYC).", "Our DFT code, r²SCAN DFPT Γ-point phonons with their ground state (52 atoms, 72 k-points): 11 min on 16 vCPUs (AMD EPYC).", "pydefect, finite-size charge corrections, 16 runs: 2 to 4 s each on 4 vCPUs, summing to 51 s.", "Its runs, timed or not, include those on the perfect crystal, and any on an element, but not those behind its hull of competing phases."]}}